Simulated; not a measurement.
{"formula": "UO", "space_group": "Fm-3m", "property": "formation and cohesive energy", "units": {"formation energy": "eV per atom", "cohesive energy": "eV per atom"}, "notes": ["These energies are for 0 K, without zero-point motion, and without spin–orbit coupling unless their method names it.", "The starting structure is a calculated one from the Materials Project, with 2 atoms in the primitive cell.", "Rock-salt UO is known only with some C or N in place of O. This is the ideal pure compound.", "Each ground state has the lowest of a few collinear magnetic orders, which needn't be the real crystal's.", "A method without structure_from relaxed the crystal itself. Its time sums all of its runs on this crystal, with any search of magnetic orders. A method with structure_from starts from that ground state, whose runs its time leaves out, and so does one with relaxed_again_from, which then relaxes the crystal by its own method. Runs on elements and free atoms, which many crystals share, are mostly left out too. Machines differ, so like runs' times can differ severalfold. K-points are counted before symmetry."], "notes_on_several_methods": [{"methods": ["LDA", "BLYP", "PBE", "PBEsol", "revPBE", "RPBE", "BEEF-vdW", "optB86b-vdW", "optB88-vdW", "PBE+D3", "rev-vdW-DF2", "revPBE+D3", "rVV10", "vdW-DF-cx", "vdW-DF2", "vdW-DF3-opt2", "MS2", "revTPSS", "r²SCAN", "r²SCAN+D3", "r²SCAN+D4", "r²SCAN+rVV10", "SCAN", "r²SCAN+rVV10, corrected for spin–orbit coupling", "r²SCAN, corrected for spin–orbit coupling"], "note": "The ground state's runs didn't search the filling of the open d or f shell, so a state of lower energy, perhaps with a gap, may have been missed."}], "calculated": {"the local density approximation": [{"method": "LDA", "program": "our DFT code", "notes": ["Its PAW files were made for PBE, and in tests two programs' LDA formation energies typically differed by 0.01 eV per atom, and by 0.02 in oxides."], "values": {"formation energy": -2.451}, "magnetic_order": "ferromagnetic", "vCPU_hours": 0.76, "longest_run": "Our DFT code, LDA relaxation (4 atoms, 864 k-points, spin-polarised, 8 steps): 56 s on 4 vCPUs (Intel Xeon)"}], "GGAs": [{"method": "BLYP", "program": "our DFT code", "values": {"formation energy": -2.399}, "magnetic_order": "ferromagnetic", "vCPU_hours": 1.9, "longest_run": "Our DFT code, BLYP relaxation (4 atoms, 4,000 k-points, spin-polarised, 6 steps): 2.6 min on 16 vCPUs (Intel Xeon)"}, {"method": "PBE", "program": "VASP 6.6.1", "values": {"formation energy": -2.231}, "magnetic_order": "ferromagnetic, undecided"}, {"method": "PBE", "program": "our DFT code", "values": {"formation energy": -2.224}, "magnetic_order": "ferromagnetic, undecided", "vCPU_hours": 1.0, "longest_run": "Our DFT code, PBE relaxation (4 atoms, 864 k-points, spin-polarised, 9 steps): 65 s on 4 vCPUs (Intel Xeon)"}, {"method": "PBEsol", "program": "our DFT code", "values": {"formation energy": -2.253}, "magnetic_order": "ferromagnetic", "vCPU_hours": 0.87, "longest_run": "Our DFT code, PBEsol relaxation (4 atoms, 864 k-points, spin-polarised, 9 steps): 64 s on 4 vCPUs (Intel Xeon)"}, {"method": "PBEsol", "program": "VASP 6.6.1", "values": {"formation energy": -2.264}, "magnetic_order": "ferromagnetic"}, {"method": "revPBE", "program": "our DFT code", "values": {"formation energy": -2.097}, "magnetic_order": "antiferromagnetic", "vCPU_hours": 0.97, "longest_run": "Our DFT code, revPBE relaxation (8 atoms, 432 k-points, spin-polarised, 8 steps): 48 s on 16 vCPUs (Intel Xeon)"}, {"method": "RPBE", "program": "our DFT code", "values": {"formation energy": -2.088}, "magnetic_order": "antiferromagnetic", "vCPU_hours": 1.2, "longest_run": "Our DFT code, RPBE relaxation (4 atoms, 4,000 k-points, spin-polarised, 5 steps): 88 s on 16 vCPUs (Intel Xeon)"}], "GGAs with dispersion forces": [{"method": "BEEF-vdW", "program": "VASP 6.6.1", "values": {"formation energy": -2.352}, "magnetic_order": "ferromagnetic, undecided"}, {"method": "optB86b-vdW", "program": "VASP 6.6.1", "values": {"formation energy": -2.407}, "magnetic_order": "ferromagnetic, undecided"}, {"method": "optB88-vdW", "program": "VASP 6.6.1", "values": {"formation energy": -2.52}, "magnetic_order": "ferromagnetic"}, {"method": "PBE+D3", "program": "our DFT code", "values": {"formation energy": -2.221}, "magnetic_order": "ferromagnetic, undecided", "vCPU_hours": 0.76, "longest_run": "Our DFT code, PBE+D3 relaxation (4 atoms, 864 k-points, spin-polarised, 9 steps): 65 s on 4 vCPUs (Intel Xeon)"}, {"method": "rev-vdW-DF2", "program": "VASP 6.6.1", "values": {"formation energy": -2.4}, "magnetic_order": "ferromagnetic"}, {"method": "revPBE+D3", "program": "our DFT code", "values": {"formation energy": -2.112}, "magnetic_order": "antiferromagnetic, undecided", "vCPU_hours": 0.96, "longest_run": "Our DFT code, revPBE+D3 relaxation (4 atoms, 864 k-points, spin-polarised, 9 steps): 65 s on 4 vCPUs (Intel Xeon)"}, {"method": "rVV10", "program": "VASP 6.6.1", "values": {"formation energy": -2.54}, "magnetic_order": "ferromagnetic"}, {"method": "vdW-DF-cx", "program": "VASP 6.6.1", "values": {"formation energy": -2.34}, "magnetic_order": "ferromagnetic"}, {"method": "vdW-DF2", "program": "VASP 6.6.1", "values": {"formation energy": -2.72}, "magnetic_order": "ferromagnetic"}, {"method": "vdW-DF3-opt2", "program": "VASP 6.6.1", "values": {"formation energy": -2.429}, "magnetic_order": "ferromagnetic"}], "meta-GGAs": [{"method": "MS2", "program": "VASP 6.6.1", "notes": ["In our tests on magnetic metals, MS2's runs in VASP on one structure settled in states up to 0.17 eV per atom apart."], "values": {"formation energy": -2.157}, "magnetic_order": "ferromagnetic"}, {"method": "revTPSS", "program": "VASP 6.6.1", "notes": ["In our tests this functional took one or more elements, which it isn't run on, to energies that seem too low by over 0.1 eV per atom. A compound could do the same."], "values": {"formation energy": -2.283}, "magnetic_order": "ferromagnetic"}, {"method": "r²SCAN", "program": "our DFT code", "values": {"formation energy": -2.563, "cohesive energy": 6.72}, "magnetic_order": "ferromagnetic", "vCPU_hours": 4.9, "longest_run": "Our DFT code, r²SCAN relaxation (4 atoms, 3,600 k-points, spin-polarised, 9 steps): 5.9 min on 16 vCPUs (Intel Xeon)"}, {"method": "r²SCAN", "program": "VASP 6.6.1", "values": {"formation energy": -2.585, "cohesive energy": 6.76}, "magnetic_order": "ferromagnetic"}, {"method": "r²SCAN+D3", "program": "our DFT code", "values": {"formation energy": -2.559}, "magnetic_order": "ferromagnetic", "vCPU_hours": 5.5, "longest_run": "Our DFT code, r²SCAN+D3 relaxation (4 atoms, 3,600 k-points, spin-polarised, 11 steps): 6.8 min on 16 vCPUs (Intel Xeon)"}, {"method": "r²SCAN+D4", "program": "our DFT code", "values": {"formation energy": -2.59}, "magnetic_order": "ferromagnetic", "vCPU_hours": 4.6, "longest_run": "Our DFT code, r²SCAN+D4 relaxation (4 atoms, 3,600 k-points, spin-polarised, 9 steps): 4.0 min on 16 vCPUs (AMD EPYC)"}, {"method": "r²SCAN+rVV10", "program": "our DFT code", "values": {"formation energy": -2.593, "cohesive energy": 7.02}, "magnetic_order": "ferromagnetic", "vCPU_hours": 7.2, "longest_run": "Our DFT code, r²SCAN+rVV10 relaxation (4 atoms, 3,600 k-points, spin-polarised, 12 steps): 11 min on 16 vCPUs (Intel Xeon)"}, {"method": "SCAN", "program": "VASP 6.6.1", "notes": ["In our first four compounds of uranium, SCAN in VASP lay unusually far from r²SCAN, by 0.6 to 0.9 eV per U and 3 to 5% in volume. We haven't checked whether that comes from the functional or from its PAW file, which was made for PBE."], "values": {"formation energy": -2.22}, "magnetic_order": "antiferromagnetic"}, {"method": "r²SCAN+rVV10, corrected for spin–orbit coupling", "program": "our DFT code", "structure_from": "r²SCAN+rVV10", "spin_orbit_shift_from": {"formation energy": "r²SCAN+rVV10+SOC in our DFT code"}, "values": {"formation energy": -2.59}, "vCPU_hours": 0.39, "longest_run": "Our DFT code, r²SCAN+rVV10+SOC single point with density of states (2 atoms, 5,488 k-points): 88 s on 16 vCPUs (Intel Xeon)"}, {"method": "r²SCAN, corrected for spin–orbit coupling", "program": "our DFT code", "structure_from": "r²SCAN", "spin_orbit_shift_from": {"formation energy": "r²SCAN+SOC in our DFT code"}, "values": {"formation energy": -2.557}, "vCPU_hours": 0.25, "longest_run": "Our DFT code, r²SCAN+SOC single point with density of states (2 atoms, 5,400 k-points): 57 s on 16 vCPUs (Intel Xeon)"}], "functionals with a Hubbard U": [{"method": "r²SCAN+U", "program": "our DFT code", "is_fitted_to_such_measurements": true, "notes": ["The formation energy isn't corrected for the coupling, since this method fits the reference for elemental U to measurements.", "The reference energies of O₂, F₂, Cl₂ and each metal with a U, and most values of U, were fitted to measured formation enthalpies, which may have included this crystal's."], "values": {"formation energy": -2.414}, "magnetic_order": "antiferromagnetic", "vCPU_hours": 33, "longest_run": "Our DFT code, r²SCAN+U relaxation (4 atoms, 3,420 k-points, spin-polarised, 5 steps): 14 min on 16 vCPUs (Intel Xeon)", "notes_on_the_results": {"notes": ["Its relaxed structure has space group R-3m, to within 0.1 Å."]}}], "hybrid functionals": [{"method": "B3LYP", "program": "our DFT code", "notes": ["Elemental U has several states of the f electrons in B3LYP, and we haven't checked that the lowest is found. So a formation energy is less sure than usual."], "values": {"formation energy": -2.744}, "magnetic_order": "ferromagnetic", "vCPU_hours": 53, "longest_run": "Our DFT code, B3LYP relaxation (2 atoms, 12×12×12 k-mesh, spin-polarised, 14 steps): 1.7 h on 16 vCPUs (Intel Xeon)"}, {"method": "HSE06", "program": "our DFT code", "notes": ["Elemental U has several states of the f electrons in HSE06, and we haven't checked that the lowest is found. So a formation energy is less sure than usual."], "values": {"formation energy": -2.606}, "magnetic_order": "ferromagnetic", "vCPU_hours": 33, "longest_run": "Our DFT code, HSE06 relaxation (2 atoms, 12×12×12 k-mesh, spin-polarised, 10 steps): 63 min on 16 vCPUs (Intel Xeon)"}, {"method": "HSE06+D3", "program": "our DFT code", "notes": ["Elemental U has several states of the f electrons in HSE06+D3, and we haven't checked that the lowest is found. So a formation energy is less sure than usual."], "values": {"formation energy": -2.52}, "magnetic_order": "ferromagnetic", "vCPU_hours": 21, "longest_run": "Our DFT code, HSE06+D3 relaxation (2 atoms, 12×12×12 k-mesh, spin-polarised, 7 steps): 29 min on 16 vCPUs (Intel Xeon)"}, {"method": "HSEsol", "program": "our DFT code", "notes": ["Elemental U has several states of the f electrons in HSEsol, and we haven't checked that the lowest is found. So a formation energy is less sure than usual."], "values": {"formation energy": -2.638}, "magnetic_order": "ferromagnetic", "vCPU_hours": 21, "longest_run": "Our DFT code, HSEsol relaxation (2 atoms, 12×12×12 k-mesh, spin-polarised, 7 steps): 31 min on 16 vCPUs (Intel Xeon)"}, {"method": "PBE0", "program": "our DFT code", "notes": ["Elemental U has several states of the f electrons in PBE0, and we haven't checked that the lowest is found. So a formation energy is less sure than usual."], "values": {"formation energy": -2.66}, "magnetic_order": "ferromagnetic", "vCPU_hours": 42, "longest_run": "Our DFT code, PBE0 relaxation (2 atoms, 12×12×12 k-mesh, spin-polarised, 8 steps): 68 min on 16 vCPUs (Intel Xeon)"}, {"method": "r²SCAN0", "program": "our DFT code", "notes": ["Elemental U has several states of the f electrons in r²SCAN0, and we haven't checked that the lowest is found. So a formation energy is less sure than usual."], "values": {"formation energy": -2.922}, "magnetic_order": "ferromagnetic", "vCPU_hours": 17, "longest_run": "Our DFT code, r²SCAN0 relaxation (2 atoms, 12×12×12 k-mesh, spin-polarised, 5 steps): 20 min on 16 vCPUs (Intel Xeon)"}, {"method": "r²SCANh", "program": "our DFT code", "notes": ["Elemental U has several states of the f electrons in r²SCANh, and we haven't checked that the lowest is found. So a formation energy is less sure than usual."], "values": {"formation energy": -2.692}, "magnetic_order": "ferromagnetic", "vCPU_hours": 17, "longest_run": "Our DFT code, r²SCANh single point (2 atoms, 12×12×12 k-mesh, spin-polarised): 22 min on 16 vCPUs (Intel Xeon)"}, {"method": "HSE06, corrected for spin–orbit coupling", "program": "our DFT code", "structure_from": "HSE06", "spin_orbit_shift_from": {"formation energy": "r²SCAN+SOC in our DFT code"}, "notes": ["Elemental U has several states of the f electrons in HSE06, and we haven't checked that the lowest is found. So a formation energy is less sure than usual."], "values": {"formation energy": -2.611}, "vCPU_hours": 0.82, "longest_run": "Our DFT code, r²SCAN+SOC single point with density of states (2 atoms, 17×17×17 k-mesh): 3.1 min on 16 vCPUs (Intel Xeon)"}]}, "without_a_value": [{"methods": ["AM05 in VASP"], "why": "It ran, and gave no value of this that we count. Its report says: Elemental O couldn't be calculated in AM05, so there is no formation energy."}, {"methods": ["LAK in VASP"], "why": "It gave no result. The electrons settled in another state when the bands were calculated."}, {"methods": ["r²SCAN-L in VASP"], "why": "Our set-up doesn't run it."}, {"methods": ["OFR2 in VASP"], "why": "Our set-up doesn't run it."}, {"methods": ["r²SCAN in ABINIT"], "why": "Our set-up doesn't run it."}], "notes_on_the_results": {"notes": ["The ground states with a U are in r²SCAN+U (U = 1 eV on uranium)."], "notes_on_several_methods": [{"methods": ["BLYP", "revPBE", "RPBE", "BEEF-vdW", "optB88-vdW", "revPBE+D3", "rVV10", "vdW-DF2", "MS2", "r²SCAN", "r²SCAN+D3", "r²SCAN+D4", "r²SCAN+rVV10", "SCAN", "r²SCAN+rVV10, corrected for spin–orbit coupling", "r²SCAN, corrected for spin–orbit coupling", "r²SCAN0", "r²SCANh"], "note": "Its relaxed structure has space group R-3m."}]}}